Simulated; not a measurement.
{"material": "amorphous SiO₂/largely crystalline HfO₂ with an oxide layer of 75% Sr and 25% Tc", "family": "dipole layers between amorphous silica and largely crystalline hafnia", "design": {"dopant": "Tc", "codopant": "Sr", "share": 75}, "added_cations_1e14_per_cm2": {"Sr": 5.44, "Tc": 1.81}, "method": "Learned potentials made this structure. NEP89 quenched the two films, and PET-MAD relaxed them, and then, with every mass set to 25 u, melted the middle of the stack at 5000 K, held it at 3200 K for 4.5 ps, cooled it to 1400 K in 9 ps and then to 100 K, and relaxed it. r²SCAN at 500 eV (PAW, Γ point, dipole correction) then relaxed it for up to 12 steps, towards 0.12 eV/Å. Atoms tagged 0 stayed where the potentials put them, and those tagged 2 moved as one body. The undoped stacks' and crystalline oxides' values were calculated beforehand in the DFT code, with the same PAW files. A threshold shift is the vacuum step of a blank, which is the same stack with a layer of HfO₂, less this stack's. In trials with Tc alone, no chain of bonds joined the silica to the hafnia in 8 of 11 cells. The shift of such a cell is that of two separate faces with the oxide between them, and not of a bonded gate stack.", "check_against_measurements": "This method missed its check: for six elements, differences between mean shifts were 0.32 V off, where 0.25 was allowed and predicting no change gives 0.44. That supports a large change's direction, and not its size. The other quantities are unchecked. Measured with Sr alone, in other stacks: the most negative of five caps of unknown dose (Kirsch et al., Applied Physics Letters, 2008), whose shifts were 0.25 to 0.6 V in size (Sivasubramani et al., VLSI Symposium 2007). No measured shift was compared for Tc.", "limits": "There is no silicon channel, gate metal or fixed charge, and the layer was put at the interface by hand. The potentials have no explicit long-range electrostatics. PET-MAD's energies favour large dipoles more than r²SCAN's do, so it probably exaggerates differences between layers. The slab's free faces can set its gap. The melt's height is fixed by an assumed volume for each oxide, which the added thickness mostly repeats.", "note": "This is one small glass. Its step scatters from glass to glass by 0.6 to 1.2 V, depending on the layer, so only the mean of many is a prediction. A state's shares are as the DFT code divides it among the atoms, and another division would give other shares.", "zero_of_the_shifts": "The blank only adds HfO₂ to HfO₂, which should shift nothing, yet its vacuum step lies 0.26 ± 0.05 V from that of the stack with no layer, for an unknown cause. So the zero of these shifts is unsure by about that much, and those from the blank were mostly more negative than the measured ones.", "threshold_shift_of_all_cells_V": {"mean": -0.883, "standard_error": 0.09, "cells": 110, "mean_from_the_stack_with_no_layer": -0.602}, "left_out_of_the_mean_because": "the gap was under 0.2 eV", "r2SCAN": {"vacuum_step_hafnia_less_silica_eV": -1.65, "slab_gap_eV": 0.069, "highest_filled_state_shares": {"Si": 0.04, "O": 0.94, "Hf": 0.0, "Sr": 0.02, "Tc": 0.0}, "lowest_empty_state_shares": {"Si": 0.0, "O": 0.46, "Hf": 0.01, "Sr": 0.02, "Tc": 0.51}, "threshold_shift_V": 0.383, "largest_force_left_eV_per_angstrom": 0.105, "dopants": {"Sr": {"effective_coordination_number": 5.36, "oxygen_bond_angstrom": 2.522, "share_of_its_oxygens_on_Si": 0.55, "share_of_its_oxygens_on_Hf": 0.52}, "Tc": {"effective_coordination_number": 4.1, "oxygen_bond_angstrom": 1.757, "share_of_its_oxygens_on_Si": 0.3, "share_of_its_oxygens_on_Hf": 0.2}}, "Si_O_Si_bridges": 40, "oxygens_on_one_Si": 16, "O_O_bonds": 0}, "structure_from_the_learned_potentials": {"cell_angstrom": [10.5, 10.5, 30.0], "elements": "Si O Si O O O O O O Si O O Si O O O Si O O O Si O O O Si O O O O O Si O Si Si Si Si Si Si O O O O O Si Si O O O Si O O Si O Si Si O O Si O Si O O O O Si O O O O O Si O O O O Hf O O O O Hf O O Hf O Hf Hf O O O O O Hf O Hf O Hf O Hf Hf Hf O Hf O Hf O Hf O Hf O O Hf O O Hf O Hf O O O O O O Hf Hf Hf Hf O O O O Hf O O O O O O O O O Hf O O Sr Sr O O O Sr O O Sr O O O O Tc O Sr O Tc O O Sr", "tags": "110101100111101110000000111110101111000111001001001010011001101110010001122221121222121211112112111212122211222112112211121112211222222211112212111111111111111111111", "positions_angstrom": [[7.429, 0.869, 14.209], [8.193, 2.281, 14.067], [9.562, 9.841, 6.561], [8.194, 8.272, 12.786], [8.583, 8.67, 5.953], [3.105, 9.497, 13.206], [9.146, 0.124, 11.871], [3.155, 3.699, 8.117], [9.185, 4.072, 5.857], [4.602, 4.379, 10.82], [0.208, 8.811, 13.168], [9.98, 6.524, 12.013], [6.838, 8.177, 9.747], [2.905, 9.26, 7.849], [1.584, 7.899, 11.018], [5.729, 3.541, 9.953], [0.79, 7.5, 12.268], [1.441, 1.63, 7.552], [7.373, 2.01, 6.036], [2.531, 6.176, 7.566], [7.741, 3.559, 6.488], [5.068, 5.57, 7.846], [2.299, 7.861, 5.626], [6.284, 1.317, 8.308], [6.604, 7.16, 15.659], [1.47, 2.767, 9.911], [7.854, 7.105, 10.498], [3.82, 1.458, 14.142], [6.761, 0.544, 12.694], [8.574, 0.166, 7.578], [7.232, 5.117, 17.888], [7.752, 3.458, 8.143], [9.234, 9.482, 13.092], [6.827, 2.583, 9.203], [4.976, 4.828, 15.637], [7.608, 0.395, 11.283], [7.122, 0.737, 7.051], [2.515, 6.272, 5.949], [0.587, 4.054, 7.572], [8.677, 10.235, 14.41], [5.678, 8.084, 16.606], [3.638, 5.378, 9.989], [2.121, 0.061, 5.648], [1.067, 1.28, 5.983], [6.131, 5.599, 13.201], [4.037, 5.784, 5.472], [10.129, 0.573, 5.649], [7.688, 5.587, 12.699], [3.575, 5.255, 8.401], [0.416, 9.106, 7.073], [6.577, 0.727, 15.569], [7.108, 8.424, 6.652], [5.575, 4.427, 14.179], [5.492, 5.781, 6.286], [1.964, 9.177, 6.523], [7.201, 9.73, 10.29], [4.361, 3.542, 16.352], [1.657, 3.068, 8.288], [7.347, 8.009, 8.212], [2.353, 2.3, 11.199], [5.341, 7.906, 10.049], [6.373, 9.893, 6.493], [6.014, 6.961, 14.132], [3.794, 5.906, 15.902], [8.41, 6.887, 11.966], [0.985, 2.749, 5.274], [1.237, 5.369, 5.401], [7.68, 1.881, 10.49], [6.233, 7.219, 6.02], [6.572, 4.59, 5.96], [0.334, 4.105, 5.971], [8.15, 7.566, 15.831], [6.214, 1.03, 18.842], [2.4, 8.138, 22.905], [0.637, 3.204, 24.72], [4.149, 7.024, 23.192], [5.894, 5.618, 22.706], [10.427, 9.697, 19.785], [5.636, 3.858, 20.349], [7.653, 0.398, 24.657], [5.972, 0.011, 20.585], [4.145, 3.208, 24.719], [0.643, 0.396, 24.663], [4.142, 1.773, 23.194], [2.953, 0.778, 11.347], [0.649, 7.021, 23.199], [10.197, 4.351, 19.055], [7.64, 3.207, 24.716], [8.663, 7.882, 18.485], [0.717, 6.231, 15.703], [1.387, 4.254, 20.182], [3.602, 3.287, 11.482], [9.391, 4.357, 24.294], [7.951, 9.716, 20.486], [6.033, 5.734, 20.619], [2.387, 0.361, 22.709], [9.206, 8.009, 20.348], [4.19, 6.529, 20.93], [9.452, 0.805, 20.55], [2.391, 4.356, 24.294], [1.61, 9.415, 18.541], [5.892, 2.889, 22.899], [2.66, 4.405, 17.276], [4.141, 5.648, 24.66], [0.639, 1.771, 23.192], [4.155, 8.456, 24.72], [9.836, 7.06, 17.029], [0.671, 1.707, 21.046], [5.894, 4.358, 24.288], [7.648, 8.457, 24.718], [5.899, 8.141, 22.897], [4.359, 7.708, 18.323], [9.154, 2.311, 19.118], [9.392, 5.617, 22.713], [2.16, 6.205, 20.371], [6.087, 6.158, 18.58], [9.402, 9.609, 24.29], [9.402, 8.139, 22.905], [4.228, 1.386, 20.975], [3.314, 9.099, 17.307], [7.619, 6.979, 21.088], [0.653, 8.454, 24.726], [5.367, 8.971, 19.481], [7.036, 2.811, 19.491], [2.539, 2.155, 20.17], [7.644, 1.773, 23.188], [5.902, 9.606, 24.289], [0.687, 3.745, 17.479], [2.214, 0.751, 18.838], [5.896, 0.364, 22.706], [7.64, 5.65, 24.666], [7.648, 7.024, 23.193], [4.145, 0.398, 24.662], [2.39, 2.885, 22.908], [9.397, 0.364, 22.702], [2.385, 5.613, 22.71], [3.104, 5.936, 18.477], [7.541, 1.616, 21.091], [7.98, 4.752, 19.494], [3.278, 3.079, 18.578], [0.643, 5.646, 24.671], [2.4, 9.607, 24.294], [0.249, 6.252, 18.749], [9.391, 2.891, 22.9], [3.341, 9.058, 10.029], [7.387, 9.637, 17.414], [1.374, 2.059, 12.514], [0.511, 7.136, 21.105], [6.421, 5.566, 16.242], [2.382, 8.098, 15.276], [1.644, 6.679, 13.444], [1.088, 4.492, 12.572], [9.487, 3.016, 12.231], [8.766, 5.235, 17.252], [0.522, 8.707, 17.008], [2.021, 3.971, 15.046], [1.368, 0.478, 14.551], [0.956, 5.023, 14.202], [5.256, 5.388, 11.885], [8.972, 2.951, 16.215], [9.839, 4.434, 14.426], [2.576, 0.628, 13.354], [2.61, 8.107, 19.586], [6.865, 3.527, 17.586], [4.481, 1.248, 16.997]]}, "structure_after_r2SCAN": {"cell_angstrom": [10.5, 10.5, 30.0], "elements": "Si O Si O O O O O O Si O O Si O O O Si O O O Si O O O Si O O O O O Si O Si Si Si Si Si Si O O O O O Si Si O O O Si O O Si O Si Si O O Si O Si O O O O Si O O O O O Si O O O O Hf O O O O Hf O O Hf O Hf Hf O O O O O Hf O Hf O Hf O Hf Hf Hf O Hf O Hf O Hf O Hf O O Hf O O Hf O Hf O O O O O O Hf Hf Hf Hf O O O O Hf O O O O O O O O O Hf O O Sr Sr O O O Sr O O Sr O O O O Tc O Sr O Tc O O Sr", "tags": "110101100111101110000000111110101111000111001001001010011001101110010001122221121222121211112112111212122211222112112211121112211222222211112212111111111111111111111", "positions_angstrom": [[7.621, 0.899, 14.098], [8.373, 2.307, 13.9], [9.562, 9.841, 6.561], [8.396, 8.301, 12.714], [8.583, 8.67, 5.953], [3.305, 9.5, 13.061], [9.293, 0.149, 11.769], [3.155, 3.699, 8.117], [9.185, 4.072, 5.857], [4.662, 4.412, 10.782], [0.406, 8.861, 13.062], [10.187, 6.567, 11.946], [6.938, 8.19, 9.765], [2.905, 9.26, 7.849], [1.662, 8.052, 10.824], [5.735, 3.516, 9.917], [0.986, 7.582, 12.116], [1.441, 1.63, 7.552], [7.373, 2.01, 6.036], [2.531, 6.176, 7.566], [7.741, 3.559, 6.488], [5.068, 5.57, 7.846], [2.299, 7.861, 5.626], [6.284, 1.317, 8.308], [6.864, 7.172, 15.47], [1.498, 2.784, 9.923], [8.051, 7.157, 10.424], [4.022, 1.432, 14.038], [6.911, 0.516, 12.634], [8.574, 0.166, 7.578], [7.524, 5.112, 17.66], [7.752, 3.458, 8.143], [9.429, 9.523, 12.997], [6.845, 2.575, 9.194], [5.248, 4.827, 15.452], [7.744, 0.407, 11.219], [7.122, 0.737, 7.051], [2.515, 6.272, 5.949], [0.587, 4.054, 7.572], [8.892, 10.287, 14.32], [5.963, 8.095, 16.435], [3.654, 5.396, 9.983], [2.121, 0.061, 5.648], [1.067, 1.28, 5.983], [6.339, 5.623, 13.037], [4.037, 5.784, 5.472], [10.129, 0.573, 5.649], [7.899, 5.599, 12.555], [3.575, 5.255, 8.401], [0.416, 9.106, 7.073], [6.794, 0.757, 15.465], [7.108, 8.424, 6.652], [5.838, 4.42, 14.0], [5.492, 5.781, 6.286], [1.964, 9.177, 6.523], [7.317, 9.754, 10.229], [4.627, 3.542, 16.155], [1.657, 3.068, 8.288], [7.347, 8.009, 8.212], [2.442, 2.349, 11.191], [5.474, 7.893, 10.182], [6.373, 9.893, 6.493], [6.226, 6.983, 13.963], [4.07, 5.912, 15.709], [8.619, 6.928, 11.881], [0.985, 2.749, 5.274], [1.237, 5.369, 5.401], [7.749, 1.898, 10.443], [6.233, 7.219, 6.02], [6.572, 4.59, 5.96], [0.334, 4.105, 5.971], [8.414, 7.574, 15.618], [6.507, 1.024, 18.623], [2.712, 8.114, 22.674], [0.949, 3.18, 24.489], [4.461, 7.0, 22.961], [6.206, 5.594, 22.475], [10.726, 9.684, 19.557], [5.964, 3.836, 20.13], [7.965, 0.374, 24.426], [6.256, 0.014, 20.37], [4.457, 3.184, 24.488], [0.955, 0.371, 24.432], [4.454, 1.749, 22.963], [3.116, 0.853, 11.28], [0.961, 6.997, 22.968], [10.492, 4.345, 18.817], [7.953, 3.183, 24.485], [8.955, 7.877, 18.272], [0.978, 6.248, 15.446], [1.659, 4.248, 19.952], [3.67, 3.354, 11.501], [9.703, 4.333, 24.062], [8.25, 9.714, 20.263], [6.342, 5.711, 20.397], [2.699, 0.337, 22.478], [9.499, 8.012, 20.134], [4.506, 6.522, 20.686], [9.757, 0.79, 20.317], [2.703, 4.332, 24.063], [1.915, 9.405, 18.321], [6.205, 2.865, 22.668], [2.933, 4.412, 17.054], [4.453, 5.624, 24.429], [0.951, 1.747, 22.96], [4.467, 8.432, 24.489], [10.106, 7.072, 16.807], [0.967, 1.7, 20.814], [6.206, 4.334, 24.057], [7.96, 8.433, 24.487], [6.211, 8.117, 22.666], [4.652, 7.692, 18.148], [9.453, 2.278, 18.854], [9.704, 5.593, 22.482], [2.46, 6.19, 20.155], [6.388, 6.15, 18.365], [9.714, 9.585, 24.058], [9.714, 8.115, 22.674], [4.536, 1.363, 20.738], [3.605, 9.081, 17.111], [7.933, 6.954, 20.86], [0.966, 8.43, 24.495], [5.651, 8.968, 19.292], [7.349, 2.79, 19.249], [2.832, 2.146, 19.956], [7.956, 1.749, 22.956], [6.214, 9.582, 24.058], [0.974, 3.743, 17.231], [2.521, 0.74, 18.627], [6.208, 0.34, 22.475], [7.952, 5.626, 24.434], [7.961, 7.0, 22.962], [4.457, 0.374, 24.431], [2.702, 2.861, 22.677], [9.709, 0.34, 22.471], [2.697, 5.589, 22.479], [3.401, 5.917, 18.271], [7.856, 1.619, 20.86], [8.294, 4.74, 19.258], [3.539, 3.081, 18.367], [0.955, 5.622, 24.439], [2.712, 9.582, 24.063], [0.552, 6.232, 18.478], [9.703, 2.867, 22.669], [3.525, 9.146, 9.98], [7.674, 9.663, 17.225], [1.5, 2.041, 12.513], [0.803, 7.118, 20.864], [6.694, 5.574, 16.038], [2.693, 8.072, 15.081], [1.917, 6.725, 13.196], [1.293, 4.521, 12.321], [9.649, 3.107, 12.074], [9.047, 5.239, 17.007], [0.811, 8.699, 16.794], [2.321, 4.048, 14.774], [1.59, 0.446, 14.51], [1.199, 5.059, 13.955], [5.419, 5.427, 11.757], [9.265, 2.919, 16.018], [10.112, 4.404, 14.235], [2.755, 0.617, 13.277], [2.888, 8.089, 19.375], [7.152, 3.527, 17.356], [4.714, 1.243, 16.835]]}, "run_times": ["melt and quench of 2 cells with the learned potential PET-MAD, 64 runs (165 atoms): 2,570 to 5,866 s each on 4 vCPUs (AMD EPYC, Intel Xeon).", "r²SCAN relaxation, 127 runs (165 atoms): 171 to 1,228 s each on 16 vCPUs (AMD EPYC, Intel Xeon).", "HSE06 single point, 4 runs (165 atoms): 699 to 2,235 s each on 16 vCPUs (AMD EPYC, Intel Xeon)."]}